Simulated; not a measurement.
{"what": "the F 1s, Si 2p and O 1s XPS lines at a defect", "defect": "a dangling bond on Si, backed by three Si (a model of the Pb1 centre)", "passivant": "F", "place": "1.1 Å into the Si from interface 2, Si(001) under Si₄O₅N₂", "stack": "Si₄O₅N₂ on Si(001)", "series": ["XPS lines: one dangling bond's passivants (at H122, a dangling bond on Si, backed by three Si (a model of the Pb1 centre)) in a stack of Si₄O₅N₂ on Si(001), by the passivant", "XPS lines: F on the dangling bonds in a stack of Si₄O₅N₂ on Si(001)"], "model": "The clean cell has 236 atoms and is 11.5 × 11.5 Å in the plane. It repeats 18 Å of Si and 11 Å of amorphous Si₄O₅N₂, with no vacuum. In the plane the Si has r²SCAN's lattice constant (a = 5.444 Å). The film is one small, fully bonded network of about 2.4 g/cm³, which stands in for the glass. The channel's atoms with one, two and three bonds to O or N number 4, 4 and 1 at interface 1, and 4, 5 and 3 at interface 2. The cell is one of 48 networks that were annealed by switching bonds under a model of springs, with six H atoms on chosen sorts of site. The learned potential PET-MAD relaxed the lowest, and r²SCAN chose among eight for a low energy, a clean gap, a small field in the channel and a usual density. The cell was aged until 47 anneals and pushes with PET-MAD proposed nothing that r²SCAN put 0.01 eV lower. r²SCAN then relaxed its atoms and its period. A real interface has many local structures, and this is only one.", "method": "XPS binding energies by ΔSCF in VASP 6.6.1, with plane waves to 420 eV and PAW potentials, in the screened hybrid HSE06, the meta-GGA r²SCAN and the GGA PBEsol, each self-consistent. A binding energy is the total energy with one core electron taken from one atom, less the ground state's, with the atoms held. The valence electrons relax about the hole. The hole is spherical and has no spin, and the other core electrons are frozen, so there are no multiplets, spin–orbit splittings, satellites or widths. The structures were relaxed beforehand in our DFT code's HSE06. The runs have the one k-point (¼, ¼, ¼). The electron leaves the cell, and the hole's periodic images are removed by this study's own solution of Komsa and Pasquarello's model, with the layers' calculated optical permittivities. That leaves a lone hole at its nearest interface, with the thick layer on each side going on for ever, and with any layer of under 8.5 Å between them as it is. No layer has free carriers. The defect has the lowest form that a search found near its site, from starts that were built by rule or proposed by learned potentials. It's named as it was built, and its bonds show what it became. Only a few of the added and near atoms have a hole. Most near ones were picked for a bond to an added atom or for the largest change of their potential in our DFT code, so they aren't typical. Each charge has the spin that a search for lower electronic states found in our DFT code, and keeps it with the hole. Of the charges that stayed at the defect, those given are up to three that HSE06 has lowest as the Fermi level crosses the gap of Si, with the one at its top, and the neutral one of a bare O vacancy. None under −4 was tried, and those over +4 only for some impurities and added protons. The defect's own images are removed by that model too, with static permittivities, and its cell is lined up with the clean stack at the far atoms. The PAW files are F, H, N, O and Si_GW. VASP's warning from BRMIX comes once, as a charged cell's run starts from neutral atoms' densities, and is harmless there. Where mixing didn't settle, a run went on by direct minimisation, and any error from FEXCP is that first try's.", "known_errors": "Against measurements, this study's HSE06 values (r²SCAN's at metals) were off on average by 0.32 eV (28.4%) in 55 shifts of atoms at interfaces or defects (with the right sign in 50 of the 51 of 0.3 eV or more), 0.33 eV (12.1%) in 16 shifts between layers (with the right sign in 16 of the 16 of 0.3 eV or more) and 0.42 eV (42% of a typical shift of 1 eV) in 38 lines counted from another element's or from a metal's Fermi level. Our marks are 25% with nine right signs in ten for each of the first two groups, and 0.5 eV for the third. By those, the first misses. Without GeO₂'s values, whose miss led us to change Ge's PAW file, the first group was 0.29 eV (26.6%) off, and the first misses. 49 more measured values have no calculated one. A measured peak's assignment to a bonding is itself often inferred, and some were measured on another shell, as Ga's and Ge's 3d. Of the shifts in the first two groups, Si's 36 were 0.20 eV (10.8%) off; O's 12 were 0.50 eV (32.1%) off. As a test of the frozen core, HSE06's shifts between gas molecules were set against all-electron ΔSCF in PySCF: F 1s was, on average over 9 shifts, 0.05 eV (3%) off, mostly too large; Si 2p was, on average over 5 shifts, 0.26 eV (12%) too large; O 1s was, on average over 15 shifts, 0.02 eV (1%) off. In r²SCAN, a cell of twice the area moved six shifts in three clean stacks by up to 0.04 eV (4% of a shift of 1 eV), and a 4 × 4 mesh of k-points by up to 0.01. A shift between two layers includes this model's interface dipole. Its error can only be judged from the band offsets, which have the functional's own error too. Over this study's defects the size checks average 0.02, 0.03 and 0.07 eV at charges 0, ±1 and ±2 (about 9, 3 and 6% of the initial-state changes), though far-reaching forms have none. At ±3 and ±4, where few have one, the correction for the defect's images averages 0.4 eV (25%). No higher charge has one, so those are the least sure. ", "conventions": "A shift is positive where the binding energy is higher, and counts from a layer's mean line in the clean stack: Si 2p from that of the Si and O 1s from that of the amorphous Si₄O₅N₂. A mean line is that of the layer's regular inner atoms, with their mean initial state and the mean screening of up to three of them. A shift's initial-state part is that of the core's Kohn–Sham level in the ground state, and its final-state part is the rest, which comes from how the hole is screened. Each binding energy is calculated as a difference from the same line in a gas, and put on an absolute scale by the measured F 1s at 694.23 eV in HF (as given in Huang, J. Chem. Theory Comput., 20, 7990, 2024), Si 2p at 107.3 eV in SiH₄ (as given in Ozaki, arXiv:1607.05544, 2016) and O 1s at 539.9 eV in H₂O (as given in Huang, J. Chem. Theory Comput., 20, 7990, 2024). A shift uses no measured value. The valence edge of Si is its bulk's, at the layer's middle in the clean stack, in each functional's own bands, and a crystal's includes spin–orbit coupling. Its distance from this cell's last filled level is our DFT code's, with r²SCAN's for PBEsol. A measurement from the Fermi level is higher by that level's height over the edge. An IAO charge is an atom's charge in our DFT code's intrinsic atomic orbitals, in HSE06, without the hole. Atoms keep their numbers in the clean stack. A depth counts from the plane that divides two layers, which an interface's own atoms can lie on either side of. Both interfaces are Si(001) under Si₄O₅N₂. Added atoms follow the last. A change is an atom's binding energy with the defect, less its own in the clean stack. Places in Å count from the defect's centre, with z across the layers.", "mean_lines_of_the_clean_stack": [{"line": "Si 2p", "layer": "Si", "inner_atoms": 81, "of_which_a_hole_counts_in_the_mean": 1, "shift_eV": "the zero", "Si 2p binding energy from the valence edge of Si, eV": {"HSE06": 99.16, "r²SCAN": 99.3, "PBEsol": 99.62}, "standard_deviation_of_their_initial_state_shifts_in_PBEsol_eV": 0.12, "slope_of_the_layer's_initial_state_shifts_along_z_in_PBEsol_eV_per_nm": 0.03, "part of the line that is screening by the other layers, in the continuum model, eV": 0.02}, {"line": "Si 2p", "layer": "amorphous Si₄O₅N₂", "inner_atoms": 14, "of_which_a_hole_counts_in_the_mean": 3, "shift_eV": {"HSE06": 3.64, "r²SCAN": 3.76, "PBEsol": 3.39}, "Si 2p binding energy from the valence edge of Si, eV": {"HSE06": 102.8, "r²SCAN": 103.06, "PBEsol": 103.01}, "standard_deviation_of_their_initial_state_shifts_in_PBEsol_eV": 0.24, "slope_of_the_layer's_initial_state_shifts_along_z_in_PBEsol_eV_per_nm": -0.26, "part of the line that is screening by the other layers, in the continuum model, eV": -0.2}, {"line": "O 1s", "layer": "amorphous Si₄O₅N₂", "inner_atoms": 17, "of_which_a_hole_counts_in_the_mean": 3, "shift_eV": "the zero", "O 1s binding energy from the valence edge of Si, eV": {"HSE06": 532.01, "r²SCAN": 532.35, "PBEsol": 532.5}, "standard_deviation_of_their_initial_state_shifts_in_PBEsol_eV": 0.14, "slope_of_the_layer's_initial_state_shifts_along_z_in_PBEsol_eV_per_nm": -0.26, "part of the line that is screening by the other layers, in the continuum model, eV": -0.19}], "the_same_atoms_in_the_clean_stack": [{"atom": "Si2", "place": "1.0 Å into the Si from interface 2", "bonds_angstrom": {"H122": 1.471, "Si3": 2.328, "Si10": 2.329, "Si11": 2.342}, "iao_charge": 0.04, "Si 2p shift, eV": {"HSE06": -0.09, "r²SCAN": -0.06, "PBEsol": -0.11}, "parts_of_PBEsol's_shift_eV": {"initial_state": -0.45, "final_state": 0.34}}, {"atom": "O208", "place": "2.7 Å into the amorphous Si₄O₅N₂ from interface 2", "bonds_angstrom": {"Si159": 1.614, "Si166": 1.621}, "bond_angles_degrees": [147], "iao_charge": -0.91, "O 1s shift, eV": {"HSE06": -0.31, "r²SCAN": -0.31, "PBEsol": -0.29}, "parts_of_PBEsol's_shift_eV": {"initial_state": -0.18, "final_state": -0.11}}], "with_the_defect": [{"charge": "0", "net_spin_moment_mu_B": 0, "Fermi levels at which our DFT code's HSE06 has it lowest of the charges that stayed at the defect, in eV over the valence edge of Si where that layer comes nearest, in a gap of 1.13 eV": [0.0, 1.13], "place": "0.4 Å into the Si from interface 2", "new_bonds_angstrom": {"Si2–F237": 1.6}, "atoms_with_a_hole": [{"atom": "F237", "which": "added", "place": "0.3 Å into the amorphous Si₄O₅N₂ from interface 2", "bonds_angstrom": {"Si2": 1.605}, "iao_charge": -0.53, "F 1s binding energy from the valence edge of Si, eV": {"HSE06": 684.75, "r²SCAN": 685.13, "PBEsol": 685.23}}, {"atom": "Si2", "which": "bonded to the added F", "place": "1.1 Å into the Si from interface 2", "bonds_angstrom": {"F237": 1.605, "Si10": 2.318, "Si11": 2.341, "Si3": 2.341}, "iao_charge": 0.54, "Si 2p shift, eV": {"HSE06": 0.97, "r²SCAN": 0.98, "PBEsol": 0.86}, "parts_of_PBEsol's_shift_eV": {"initial_state": 0.4, "final_state": 0.46}, "change_eV": {"HSE06": 1.06, "r²SCAN": 1.04, "PBEsol": 0.96}, "parts_of_PBEsol's_change_eV": {"initial_state": 0.86, "final_state": 0.1}}, {"atom": "O208", "which": "3.2 Å from the defect's centre", "place": "2.8 Å into the amorphous Si₄O₅N₂ from interface 2", "bonds_angstrom": {"Si159": 1.604, "Si166": 1.611}, "bond_angles_degrees": [153], "iao_charge": -0.91, "O 1s shift, eV": {"HSE06": -0.41, "r²SCAN": -0.4, "PBEsol": -0.38}, "parts_of_PBEsol's_shift_eV": {"initial_state": -0.36, "final_state": -0.02}, "change_eV": {"HSE06": -0.1, "r²SCAN": -0.08, "PBEsol": -0.08}, "parts_of_PBEsol's_change_eV": {"initial_state": -0.18, "final_state": 0.1}}], "near_atoms_angstrom": {"F237": [-0.27, 0.18, -0.73], "Si2": [0.27, -0.18, 0.73], "Si3": [2.57, -0.25, 0.29], "Si10": [-0.24, 1.66, 2.06], "O233": [-2.7, -0.53, -0.25], "Si11": [-0.27, -2.27, 1.64], "O232": [2.84, 0.62, -1.02], "O208": [0.27, -0.22, -3.19], "Si172": [-2.59, -0.76, -1.86], "N133": [-1.51, -2.03, -2.28], "O214": [-2.19, 0.64, -2.57], "O121": [3.13, -1.76, 0.21], "Si4": [-0.21, 3.55, 0.74], "O195": [1.43, 2.07, -2.63], "Si159": [-0.18, -1.75, -3.35], "O120": [3.58, 0.29, 1.45], "Si166": [0.68, 1.23, -3.77], "Si23": [1.6, -2.22, 3.11], "Si22": [1.67, 1.78, 3.36]}, "PBEsol's initial-state changes of the near atoms' lines, with no hole, eV": {"Si2 2p": 0.86, "Si3 2p": 0.02, "Si10 2p": -0.06, "O233 1s": -0.07, "Si11 2p": 0.01, "O232 1s": 0.05, "O208 1s": -0.18, "Si172 2p": -0.03, "N133 1s": -0.08, "O214 1s": -0.13, "O121 1s": 0.05, "Si4 2p": 0.04, "O195 1s": -0.05, "Si159 2p": -0.08, "O120 1s": 0.06, "Si166 2p": -0.08, "Si23 2p": 0.06, "Si22 2p": 0.04}}], "agreement_of_the_functionals_on_the_changes": {"margin": 0.1, "all methods": {"on_each_atom's_sign": {"agree": 1, "disagree": 0, "too_close_to_tell": 1}, "on_each_pair's_order": {"agree": 1, "disagree": 0}}, "r²SCAN against HSE06": {"on_each_atom's_sign": {"agree": 1, "disagree": 0, "too_close_to_tell": 1}, "on_each_pair's_order": {"agree": 1, "disagree": 0}, "mean_difference": 0.0, "mean_absolute_difference_as_percent_of_the_mean_size": 3.4, "mean_absolute_difference_in_changes_between_atoms_as_percent_of_their_mean_size": 3.4}, "PBEsol against HSE06": {"on_each_atom's_sign": {"agree": 1, "disagree": 0, "too_close_to_tell": 1}, "on_each_pair's_order": {"agree": 1, "disagree": 0}, "mean_difference": -0.04, "mean_absolute_difference_as_percent_of_the_mean_size": 10.3, "mean_absolute_difference_in_changes_between_atoms_as_percent_of_their_mean_size": 10.3}}, "median minutes for one hole on 32 CPUs, with each functional starting from the last one's orbitals": {"PBEsol": 2.5, "r²SCAN": 3.4, "HSE06": 14.7}, "run_times": ["single points of the ground state in VASP, in PBEsol, then r²SCAN, then HSE06, 2 runs (236 atoms): 1,038 to 1,782 s each on 32 vCPUs (AMD EPYC).", "single points with a core hole in VASP, in PBEsol, then r²SCAN, then HSE06, 12 runs (236 atoms): 923 to 1,903 s each on 32 vCPUs (AMD EPYC, Intel Xeon)."]}